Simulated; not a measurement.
{"formula": "Pd7AgGe2", "space_group": "I4/mmm", "property": "electric field gradients and quadrupole couplings", "method": {"name": "r²SCAN", "program": "our DFT code", "known_error": "In our tests on 74 crystals, 83 quadrupole couplings of various elements lay typically 10% from the measured ones, and within 25% four times in five, though small ones can be far off."}, "notes": ["The gradients are for atoms at rest. Vzz is the tensor's principal value of largest size. A coupling is the size of eQVzz/h, for the isotope's tabulated quadrupole moment Q (Stone, IAEA, INDC(NDS)-0833, 2021). A site's number counts its element's sites in the structure's order."], "caution": "Some of these results are doubtful; see the notes after them.", "values": {"sites": {"Pd1": {"Vzz_1e21_V_per_m2": -1.78, "asymmetry": 0.0, "isotope": "105Pd", "quadrupole_coupling_size_MHz": 28.5, "highest_NQR_line_MHz": 8.54}, "Pd2": {"Vzz_1e21_V_per_m2": 0.05, "asymmetry": 0.0, "isotope": "105Pd", "quadrupole_coupling_size_MHz": 0.854, "highest_NQR_line_MHz": 0.256}, "Pd3": {"Vzz_1e21_V_per_m2": -2.6, "asymmetry": 0.01, "isotope": "105Pd", "quadrupole_coupling_size_MHz": 41.5, "highest_NQR_line_MHz": 12.5}, "Ag": {"Vzz_1e21_V_per_m2": 0.93, "asymmetry": 0.0}, "Ge": {"Vzz_1e21_V_per_m2": -0.36, "asymmetry": 0.0, "Vzz_axis": "along c", "isotope": "73Ge", "quadrupole_coupling_size_MHz": 1.73, "highest_NQR_line_MHz": 0.288}}}, "structure": {"cell": {"a": 4.029, "c": 19.73}, "sites": [["Pd", "2a", 0, 0, 0], ["Pd", "4d", 0, 0.5, 0.25], ["Pd", "8g", 0, 0.5, 0.1013], ["Ag", "2b", 0, 0, 0.5], ["Ge", "4e", 0, 0, 0.1728]], "relaxed_in": "r²SCAN", "starting_structure": "a calculated one from the Alexandria database"}, "ground_state": {"method": "r²SCAN", "program": "our DFT code", "energy_above_hull_meV_per_atom": 33, "magnetic_order": "none"}, "notes_on_the_results": {"notes": ["By Löwdin's projections, Ge's p orbital along the axis of Vzz holds 0.94 electrons, and the two across it 0.91 each on average. These counts move charge from anions to cations, so they compare only between sites with like neighbours, and to about 0.03 electron. In our tests an imbalance of under 0.2 electron followed the gradient poorly.", "The gradient at Pd1, Pd2 and Pd3 is what is left of large parts that cancel. In our repeats of gradients over 0.3 × 10²¹ V/m² that passed our other checks, our DFT code's and VASP's sizes differed by over a quarter at 3 of 36 sites of Pd and 12 of 55 of Pt.", "At Pd1, Pd2, Pd3 and Ag, a coarser mesh of k-points may change the gradient by up to a quarter, or by 0.04 × 10²¹ V/m² where it is small."]}, "run_times": {"this_property": ["Our DFT code, r²SCAN single point with electric field gradients (10 atoms, 2,700 k-points): 14 s on 16 vCPUs (AMD EPYC).", "Our DFT code, r²SCAN single point with electric field gradients (10 atoms, 1,152 k-points): 25 s on 4 vCPUs (AMD EPYC).", "Our DFT code, r²SCAN single point (10 atoms, 576 k-points): 31 s on 4 vCPUs (Intel Xeon).", "Together these used 7.5 vCPU-minutes."]}}